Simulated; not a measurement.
{"formula": "KGdMnS3", "space_group": "Cmcm", "property": "magnetic ground state among collinear orders", "method": {"name": "r²SCAN+rVV10", "program": "dft", "known_error": "On insulators without a U in our tests, it told rightly whether a magnet has a net moment or is an antiferromagnet in 124 of 135, missed measured ordered moments by 0.4 μB on average, and gave an order to 9 of 22 that really have none. Its competing phases and elements may have used any of our builds. Put on one zero, their energies agreed within 0.13 meV per atom in nine of ten, but about one magnetic run in fifty ended in another state."}, "notes": ["The moments are spins alone, and a site's is that within a sphere whose radius is about 0.4 of its atom's shortest bond.", "A label such as S2 counts that element's sites, in the structure's order.", "Without a U, the gap in r²SCAN+rVV10 of a compound with moments on an open d shell can be several times too narrow."], "caution": "Some of these results are doubtful; see the notes after them.", "structure": {"cell": {"a": 4.034, "b": 13.836, "c": 10.714}, "sites": [["K", "4c", 0, 0.2575, 0.25], ["Gd", "4a", 0, 0, 0], ["Mn", "4c", 0, 0.5366, 0.25], ["S", "4c", 0, 0.9391, 0.25], ["S", "8f", 0, 0.3728, 0.5655]], "relaxed_in": "r²SCAN+rVV10", "starting_structure": "a calculated one from the Open Quantum Materials Database"}, "values": {"magnetic_order": "antiferromagnetic", "kind_of_order_is_decided_in_this_method": true, "net_moment_μB_per_formula_unit": 0.0, "site_moments_μB": {"Gd": [6.96, -6.96], "Mn": [3.97, -3.97], "S2": [0.04, -0.04]}, "list_of_orders": [{"order": "the ground state's order (spins opposed in all of the Mn–Mn pairs at 4.06 Å, none at 5.47 Å and half of the Gd–Mn pairs at 6.94 Å)", "energy_meV_per_magnetic_atom": -52}, {"order": "spins opposed in all of the Mn–Mn pairs at 4.06 Å, all at 5.47 Å and all of the Gd–Mn pairs at 6.94 Å", "energy_meV_per_magnetic_atom": -45}, {"order": "spins opposed in all of the Mn–Mn pairs at 4.06 Å, all at 5.47 Å and none of the Gd–Mn pairs at 6.94 Å", "energy_meV_per_magnetic_atom": -45}, {"order": "Gd opposed to Mn (spins opposed in none of the Mn–Mn pairs at 4.06 Å, none at 5.47 Å and all of the Gd–Mn pairs at 6.94 Å)", "energy_meV_per_magnetic_atom": -22}, {"order": "parallel spins", "energy_meV_per_magnetic_atom": 0}]}, "ground_state": {"method": "r²SCAN+rVV10", "program": "dft", "energy_above_hull_meV_per_atom": 36}, "notes_on_the_results": {"notes": ["By their coarse meshes of k-points, the list's energies can be several meV off.", "Mn spins are opposed in all of the Mn–Mn pairs at 4.03 Å and in none at 5.45 Å. Gd spins are opposed in all of the Gd–Gd pairs at 4.03 Å and in all at 5.36 Å.", "This is the lowest state found from 11 collinear starts. The list's distances and energies, per Gd or Mn atom, are from rougher runs with fewer k-points, on the structure relaxed from parallel spins. With the two compared states relaxed and with the full k-points, this state lies 54 meV per Gd or Mn atom below parallel spins. The list leaves out further states, from −32 up."]}}